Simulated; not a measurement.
{"formula": "C28H28CdCl2N8", "space_group": "P-1", "property": "surface energy and band edges", "of": {"face": "(1 0 0)", "termination": "half a plane of H, with CH at 0.88 Å, CH (out of C2H3Cl) at 1.27 Å, C (out of 3 C) at 1.53 Å, H at 2.39 Å, C at 2.49 Å, CH at 2.64 Å, 2 C (out of 3 C) at 3.10 Å, CH2Cl (out of C2H3Cl) at 3.38 Å, H at 3.57 Å, H at 3.86 Å, H at 3.95 Å, C2N2 at 4.29 Å, half a plane of H at 4.59 Å and H at 5.00 Å beneath it as cut"}, "method": {"name": "r²SCAN+rVV10 on a slab, with HSE06 for the band edges that are marked so", "program": "dft", "known_error": "In our tests on ten faces, ionisation energies were on average 0.4 eV off in HSE06 and 0.8 in r²SCAN, and up to 1.1 and 1.7 too low (MgO), and seven faces' affinities 0.3 and 0.4 eV off on average, and up to 0.9 and 1.2; the surface energy is untested."}, "notes": ["Layers, chains or molecules can stay where the learned potential left them, with forces under the limit, so the outer atoms' moves are unsure.", "The cut isn't flat, but goes round some atoms.", "The cut breaks no bond between nearest neighbours.", "The slab is bare and stoichiometric. A learned potential (PET-OMat) chose its cut and starting positions, from which r²SCAN+rVV10 relaxed it, with its middle held. A reconstruction may have been missed.", "The remaining notes are on the crystal's structure and ground state.", "The gap in r²SCAN+rVV10 is typically 20 to 30% too narrow, by our tests."], "structure": {"cell": {"a": 7.772, "b": 8.842, "c": 11.107, "alpha": 110.57, "beta": 91.05, "gamma": 108.95}, "sites": [["Cd", "1a", 0, 0, 0], ["C", "2i", 0.01, 0.2075, 0.3149], ["C", "2i", 0.0433, 0.3039, 0.8645], ["C", "2i", 0.0568, 0.6064, 0.1618], ["C", "2i", 0.0773, 0.708, 0.5937], ["C", "2i", 0.2231, 0.7877, 0.7898], ["C", "2i", 0.2338, 0.8125, 0.1052], ["C", "2i", 0.3019, 0.0668, 0.5174], ["C", "2i", 0.3591, 0.6266, 0.6073], ["C", "2i", 0.369, 0.14, 0.6499], ["C", "2i", 0.3919, 0.6319, 0.3838], ["C", "2i", 0.3928, 0.635, 0.1591], ["C", "2i", 0.3914, 0.1415, 0.4342], ["C", "2i", 0.4563, 0.7058, 0.5165], ["C", "2i", 0.4757, 0.71, 0.3002], ["N", "2i", 0.0686, 0.8248, 0.1003], ["N", "2i", 0.0818, 0.8412, 0.8068], ["N", "2i", 0.2243, 0.7048, 0.6621], ["N", "2i", 0.2324, 0.6818, 0.1413], ["H", "2i", 0.0189, 0.4938, 0.1868], ["H", "2i", 0.0519, 0.6538, 0.489], ["H", "2i", 0.1313, 0.1783, 0.3284], ["H", "2i", 0.1879, 0.3256, 0.8631], ["H", "2i", 0.1812, 0.9501, 0.4787], ["H", "2i", 0.2752, 0.5112, 0.3444], ["H", "2i", 0.2879, 0.4876, 0.5564], ["H", "2i", 0.3011, 0.0799, 0.7147], ["H", "2i", 0.3282, 0.8058, 0.8639], ["H", "2i", 0.3561, 0.8953, 0.0846], ["H", "2i", 0.3438, 0.0816, 0.3302], ["H", "2i", 0.3482, 0.4941, 0.1209], ["H", "2i", 0.4552, 0.648, 0.6897], ["H", "2i", 0.4906, 0.6837, 0.1003], ["Cl", "2i", 0.3513, 0.1978, 0.0726]], "relaxed_in": "r²SCAN+rVV10", "starting_structure": "a measured one from the Crystallography Open Database", "slab": {"atoms": 201, "thickness_A": 21.8, "surface_cell": {"a": 8.84, "b": 11.11, "gamma": 110.6}}}, "values": {"surface_energy_J_per_m2": 0.2, "ionisation_energy_eV": 5.52, "electron_affinity_eV": 1.47, "ionisation_energy_hse06_eV": 5.95, "electron_affinity_hse06_eV": 1.07, "gap_at_face_eV": 4.05, "tensile_surface_stress_averaged_over_directions_N_per_m": 0.0, "outer_atoms_move_out_from_slab_middle_A": {"H": -0.36}}, "ground_state": {"method": "r²SCAN+rVV10", "program": "dft", "energy_above_hull_meV_per_atom": 188, "magnetic_order": "none"}, "run_times": {"this_property": ["The learned potential PET-OMat, first guess at the structure, which DFT may not use (67 atoms): 46 s on 4 vCPUs (AMD EPYC).", "The learned potential PET-OMat, screening and relaxations of candidate slabs, 6 runs: from 8 s (at most 128 atoms) to 15 min (at most 200 atoms, 7 faces) on 16 vCPUs (AMD EPYC), summing to 35 min.", "r²SCAN+rVV10 relaxation in a fixed cell, 5 runs (cell with vacuum): from 76 s (134 atoms, 6 k-points, 11 steps) to 2.8 min (201 atoms, 4 k-points, 16 steps) on 16 vCPUs (AMD EPYC), summing to 9.4 min.", "r²SCAN+rVV10 single point, 9 runs: from 10 s (67 atoms, 24 k-points) to 60 s (201 atoms, 6 k-points, cell with vacuum) on 16 vCPUs (AMD EPYC), summing to 4.5 min.", "r²SCAN+rVV10 single point with band energies, 4 runs: from 8 s (67 atoms, 12 k-points, bands at 1 k-point) to 2.0 min (201 atoms, 6 k-points, bands at 14 k-points, cell with vacuum) on 16 vCPUs (AMD EPYC), summing to 4.1 min.", "HSE06 single point with band energies (67 atoms, 12 k-points, bands at 2 k-points): 27 s on 32 vCPUs (AMD EPYC).", "HSE06 single point (134 atoms, 4 k-points, cell with vacuum): 2.2 min on 16 vCPUs (AMD EPYC).", "Together these used 15 vCPU-hours.", "These runs were for 3 cuts of its faces together."]}}